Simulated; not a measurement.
{"formula": "Zn(AsF6)2", "space_group": "P-1", "property": "band gap", "method": {"name": "HSE06, without phonons or spin–orbit coupling, but for the values that name the coupling", "program": "dft"}, "notes": ["Coordinates of k are in the reciprocal axes of the conventional cell."], "structure": {"cell": {"a": 4.804, "b": 5.192, "c": 8.325, "alpha": 74.56, "beta": 89.83, "gamma": 62.46}, "sites": [["Zn", "1a", 0, 0, 0], ["As", "2i", 0.2598, 0.5072, 0.7388], ["F", "2i", 0.0206, 0.2723, 0.4304], ["F", "2i", 0.0051, 0.7221, 0.8674], ["F", "2i", 0.0758, 0.2701, 0.7987], ["F", "2i", 0.437, 0.7295, 0.7132], ["F", "2i", 0.4753, 0.7338, 0.0648], ["F", "2i", 0.4846, 0.736, 0.3586]], "relaxed_in": "r²SCAN+rVV10", "starting_structure": "a guess, made by putting other elements into another crystal's structure, and relaxing or resizing it with learned potentials"}, "values": {"band_gap_eV": 7.03, "gap_type": "indirect", "valence_top_at": "zone-boundary point k = (0, 0, 0.5)", "conduction_bottom_at": "Γ", "least_direct_gap_eV": 7.14, "least_direct_gap_at": "Γ", "band_gap_with_spin_orbit_eV": 7.03}, "ground_state": {"method": "r²SCAN+rVV10", "program": "dft", "energy_above_hull_meV_per_atom": 0, "band_gap_eV": 5.35, "magnetic_order": "none"}, "notes_on_the_results": {"notes": ["Spin–orbit coupling doesn't change the gap in r²SCAN on this structure, and so is taken not to change HSE06's."], "on_the_method": {"known_error": "In our tests on 19 halides to which it gave over 6 eV, HSE06 was 2 eV narrower than the measured gap on average."}}, "run_times": {"this_property": ["HSE06 single point with band energies (15 atoms, 32 k-points, bands at 2 k-points): 12 s on 16 vCPUs (AMD EPYC).", "r²SCAN single point (15 atoms, 60 k-points): 11 s on 4 vCPUs (AMD EPYC).", "r²SCAN single point (15 atoms, 224 k-points): 12 s on 16 vCPUs (AMD EPYC).", "r²SCAN single point with band energies, 2 runs (15 atoms, 60 k-points): 5 s (bands at 51 k-points) and 9 s (bands at 192 k-points) on 16 vCPUs (AMD EPYC).", "r²SCAN single point with band energies (15 atoms, 60 k-points, bands at 15 k-points): 10 s on 4 vCPUs (AMD EPYC).", "r²SCAN+SOC single point with band energies (15 atoms, 60 k-points, with a search for the band edges over many further k-points): 16 s on 16 vCPUs (AMD EPYC).", "Together these used 16 vCPU-minutes.", "Of these, the runs added for a study of the band edges with spin–orbit coupling (methods run: r²SCAN, r²SCAN+SOC) used 13 vCPU-minutes.", "A calculation may also rest on runs that weren't added for it."]}}